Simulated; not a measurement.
{"property": "adsorption energy", "adsorbate": "Ru(EtCp)(dmpd)", "adsorbate_name": "(2,4-dimethylpentadienyl)(ethylcyclopentadienyl)ruthenium", "adsorbate_formula": "C14H20Ru", "surface": "bare Cu₂O(111)", "series": ["Adsorption of compounds of Ru on bare Cu₂O(111), changing the ligands", "Adsorption of Ru(EtCp)(dmpd) on bare oxides, changing the oxide"], "definition": "The energy of the slab with one adsorbate, less those of the relaxed clean slab and the free adsorbate, so that a negative one means binding. It has no zero-point, thermal or spin–orbit term.", "method": "Plane-wave PAW DFT, with a dipole correction and Gaussian smearing of 0.01 eV, extrapolated to none. r²SCAN+rVV10 relaxed the slabs at a cutoff of 570 eV with the Γ point. rev-vdW-DF2, RPBE-D3, HSE06-D3 and ωB97M-V are self-consistent single points on those structures, at 510 eV (570 for ωB97M-V). D3 is the dftd3 library's, with zero damping for RPBE and Becke–Johnson damping for HSE06. The free adsorbate is in a box, at Γ, relaxed from a conformer that the learned potential OrbMol chose. The DFT code's cutoffs are the middle of a smooth edge, and its single points have its search for lower electronic states. The slab's runs have no spin, and that with the adsorbate was tested for a magnetic state.", "slab": "The slab was cut from the bulk crystal, with 4 trilayers, of which the lowest 2 are held. Its back is bare and relaxed. Its cell has 32 O and 64 Cu, and one adsorbate on one side, which is 0.81 per nm².", "search": "The learned potential PET-MAD with D3 and another learned potential proposed poses from 240 starts and 48 further moves. DFT took a few steps in 14 trials, and went on to relax 4. The search was for the whole molecule, and didn't look for its reactions, whose products may lie much lower. A further search with PET-MAD, from 80 more starts, let the molecule's ligands slip on its metal, and DFT's trials include its best whole poses. Starts were put in contact, so a barrier may lie between the gas and a structure here.", "known_errors": "Against 25 measured energies of small molecules on bare MgO, TiO₂ and ZnO, r²SCAN+rVV10 passed our check. It missed them by 0.12 eV on average (20% of their mean), always binding too strongly, and changes between like cases by 0.08 eV (23%). The other methods' errors in the energies were 9% in rev-vdW-DF2, 17% in RPBE-D3, 24% in HSE06-D3 and 19% in ωB97M-V. None of those adsorbates had Ru, so this case counts as unchecked. In 76 adsorptions of molecules on silicon and, less often, its oxide and nitride, mostly weak ones, the mean differences from our values corrected to CCSD(T) were 8% (0.05 eV) for r²SCAN+rVV10, 10% for rev-vdW-DF2, 12% for ωB97M-V, 15% for RPBE-D3 and 17% for HSE06-D3. In 70 random cases, two searches that were at least as thorough as this one differed by over 0.05 eV in five (by up to 1.2 eV, or about 50%), and in a sixth only one of them found a minimum with the molecule whole. So a lower structure is missed in a few per cent or more. In 25 cases, 1.3 to 2 times the area moved the energy by 0.02 eV on average (1%), and 0.19 at most. In 27 cases on nine crystalline faces, a slab half as thick again moved it by 0.01 eV on average (1%) and 0.08 at most, but on rutile TiO₂(110) the thickness moved it by up to 0.3 eV (12%).", "notes": ["This is the stoichiometric face, whose singly bonded Cu have sunk sideways, 1.6 Å from their sites, and move easily. A face without them may be more stable, and wasn't tried.", "The energies here count from a higher, metastable form."], "adsorption_energy_eV": {"r²SCAN+rVV10": -1.74, "rev-vdW-DF2": -1.39, "RPBE-D3": -2.06, "HSE06-D3": -1.85, "ωB97M-V": -1.65}, "agreement": "The 5 functionals agree on the sign. They span 0.67 eV, or 39% of r²SCAN+rVV10's value.", "log10_of_the_desorption_rate_per_s": {"about": "Only an estimate, which takes the binding energy for the barrier. Its prefactor of 1e16 per second is assumed, and could be off by two or three powers of ten. Each 0.1 eV of error in the energy is about another, and r²SCAN+rVV10 mostly binds too strongly, so the true rate is probably higher, and may lie outside the range. A reaction may come first.", "150 °C": {"r²SCAN+rVV10": -5, "range_over_the_functionals": [-9, -1]}, "300 °C": {"r²SCAN+rVV10": 1, "range_over_the_functionals": [-2, 4]}}, "in_r²SCAN+rVV10": {"geometry": {"about": "A bond here is a distance within 0.4 Å of the sum of two covalent radii, or 0.3 Å with H.", "binding": "Its Ru is bonded to 1 Cu of the surface; 1 of its C is bonded to 1 Cu of the surface.", "bonds_to_the_surface": {"adsorbate Ru (which had bonds to 10 C) to surface Cu (which had bonds to 1 O)": {"ang": [2.71], "bond_index_ICOBI": [0.23]}, "adsorbate C (which had bonds to 1 C, 2 H and 1 Ru) to surface Cu (which had bonds to 1 O)": {"ang": [2.09], "bond_index_ICOBI": [0.23]}}, "height_of_its_lowest_C_over_the_outermost_O_ang": 1.27, "its_most_changed_bonds_free_and_adsorbed_ang": {"Ru–C": [[2.165, 2.305], [2.155, 2.201], [2.177, 2.223], [2.251, 2.205]], "C–H": [[1.081, 1.092], [1.087, 1.096], [1.091, 1.097], [1.081, 1.076]]}, "largest_move_in_the_slab_but_for_H_ang": {"Cu": 1.61}, "shortest_distance_to_its_periodic_images_ang": 3.28}, "parts_of_the_energy_eV": {"straining_the_slab": 0.73, "straining_the_adsorbate": 0.48, "between_its_periodic_images_without_the_slab": -0.02, "joining_the_two_in_those_shapes": -2.93}, "rVV10's_term_within_the_whole_eV": -0.86, "bader_charges_e": {"net_on_the_adsorbate's_atoms": 0.17, "at_its_closest_bonds_before_and_after": {"adsorbate Ru (which had bonds to 10 C)": [0.73, 0.71], "adsorbate C (which had bonds to 1 C, 2 H and 1 Ru)": [-0.12, -0.23], "surface Cu (which had bonds to 1 O)": [0.32, 0.48]}}, "dipole_of_the_free_adsorbate_debye": 1.55, "shift_of_the_vacuum_level_on_adsorption_eV": -1.73, "other_relaxed_structures": [{"binding": "2 of its C are each bonded to 1 Cu of the surface.", "closest_bonds": ["adsorbate C (which had bonds to 2 C, 1 H and 1 Ru) to surface Cu (which had bonds to 1 O), 2.11 Å", "adsorbate C (which had bonds to 2 C, 1 H and 1 Ru) to surface Cu (which had bonds to 1 O), 2.13 Å"], "energy_from_the_same_zero_eV": -1.62}], "structure": {"about": "In Å, from the slab's nearest atom, with z along the outward normal.", "cell_ang": [[11.965, 0.0, 0.0], [-5.982, 10.362, 0.0], [0.0, 0.0, 33.0]], "adsorbate": ["Ru 0.23 0.05 2.69", "C 2.07 1.17 2.14", "C 2.45 0.17 3.08", "C 3.48 -0.90 2.85", "C 4.83 -0.31 2.44", "C 1.72 0.43 4.27", "C 0.91 1.60 4.08", "C 1.12 2.05 2.75", "H 2.51 1.30 1.16", "H 3.59 -1.49 3.77", "H 3.13 -1.57 2.06", "H 5.21 0.40 3.19", "H 4.74 0.24 1.49", "H 5.57 -1.09 2.29", "H 1.78 -0.16 5.18", "H 0.25 2.04 4.81", "H 0.65 2.91 2.28", "C -0.10 -2.09 2.30", "C -0.66 -1.73 3.56", "C -0.17 -2.40 4.81", "C -1.57 -0.64 3.70", "C -1.91 0.32 2.70", "C -2.60 1.59 3.11", "C -1.62 0.10 1.32", "H 0.75 -2.76 2.33", "H -0.74 -2.25 1.44", "H 0.87 -2.71 4.70", "H -0.75 -3.31 4.98", "H -0.26 -1.77 5.69", "H -1.82 -0.37 4.72", "H -2.46 1.82 4.16", "H -3.67 1.50 2.91", "H -2.23 2.42 2.51", "H -1.93 -0.87 0.91", "H -1.95 0.94 0.70"], "nearest_atoms_of_the_slab": ["Cu 0.00 0.00 0.00", "O 2.53 1.47 -1.00", "O 2.36 -2.06 0.01", "Cu -2.62 -2.26 -0.74", "Cu -2.19 2.77 -0.72", "O -4.07 -1.40 -0.05", "Cu 2.50 -0.37 -0.68", "O -0.57 3.11 0.05", "O -1.00 -3.12 -0.95", "Cu 0.74 -2.55 -0.63", "Cu 0.95 2.38 -0.58", "Cu 3.80 2.75 -0.58", "Cu -4.11 0.29 -0.70", "Cu 5.05 -0.81 -1.05", "O -3.92 2.13 -0.95", "O -0.60 0.17 -1.91", "Cu 3.84 -2.87 -0.59", "Cu -0.97 -4.90 -0.48", "Cu 6.64 -2.55 -0.58", "Cu -0.43 4.78 -0.59", "O 5.04 3.80 0.19", "Cu -2.09 -0.55 -2.80", "Cu 2.11 4.47 -1.00", "Cu -0.61 1.80 -2.84"]}}, "orbital_levels_from_the_vacuum_eV": {"about": "A thin slab's edges differ from a thick crystal's, and may be those of either face. An empty level within 1.2 eV of the vacuum is left out.", "r²SCAN+rVV10": {"clean_slab_over_the_whole_zone": {"highest_filled": -5.16, "lowest_empty": -4.29}, "free_adsorbate": {"highest_filled": -4.58}, "with_the_adsorbate_on_the_mesh": {"highest_filled": -3.47, "lowest_empty": -2.57, "shares_of_those_on_the_adsorbate": [0.01, 0.02]}}, "HSE06": {"clean_slab_over_the_whole_zone": {"highest_filled": -5.8, "lowest_empty": -3.76}, "free_adsorbate": {"highest_filled": -5.25}, "with_the_adsorbate_on_the_mesh": {"highest_filled": -4.12, "lowest_empty": -2.09, "shares_of_those_on_the_adsorbate": [0.01, 0.03]}}}, "runs_below": "They are those on the slab with its adsorbate, and any that ran out of memory. The references' had like inputs, and are left out with their warnings. The first steps were stopped after six on purpose, which the DFT code can call a failure.", "run_times": ["run in the DFT code that needed more memory, 5 runs: 68 to 2,189 s each on 8 vCPUs (AMD EPYC, Intel Xeon).", "relaxations with a learned potential, and not DFT (131 atoms): 53 s on one shared H100.", "search for poses with the learned potential PET-MAD-S 1.6.0 and D3, 2 runs (131 atoms): 1,240 to 1,647 s each on 16 vCPUs (AMD EPYC, Intel Xeon).", "r²SCAN+rVV10 first steps from several poses in the DFT code, 4 runs (131 atoms): 251 to 1,927 s each on 8 vCPUs (AMD EPYC, Intel Xeon).", "r²SCAN+rVV10 relaxation, 4 runs (131 atoms): 365 to 2,910 s each on 8 vCPUs (AMD EPYC, Intel Xeon).", "r²SCAN+rVV10 single point, 2 runs (131 atoms): 640 to 928 s each on 16 vCPUs (Intel Xeon).", "rev-vdW-DF2 and RPBE single points (131 atoms): 79 s on 8 vCPUs (AMD EPYC).", "HSE06 single point (131 atoms): 799 s on 8 vCPUs (AMD EPYC).", "ωB97M-V single point (131 atoms): 1,672 s on 16 vCPUs (AMD EPYC)."]}